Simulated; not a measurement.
{"formula": "InGa2As3", "space_group": "Cc", "property": "phonon spectrum", "method": {"name": "harmonic phonons by finite displacements in r²SCAN+rVV10", "program": "The DFT code for the forces and phonopy 4.13 for the dynamical matrices, with our own scripts for the force constants, their interpolation and the sums", "known_error": "In our tests of r²SCAN on insulators without moments, the highest optical frequency at Γ, without any longitudinal shift, was typically 1.3% from the measured one (91 crystals) and the entropy at 298 K 1.2% (62), with nine in ten within about 6 and 4%, but one soft polar mode was 30% too low. Those tests had phonopy's usual interpolation, and not this one, which hasn't been tested against measurement. It's least sure for the softest sound waves, which it can make too stiff or too soft, and so for the displacements, above all in layers, chains or molecules."}, "notes": ["The force constants are from frozen waves at 6 distinct wavevectors, on a superlattice that is at least 14 Å across.", "The LO–TO splitting is from Born charges and ε∞ found by perturbation theory with r²SCAN.", "The optical frequencies at Γ are without the shift of the longitudinal modes.", "The sums over the modes are given whether or not the crystal survives to each temperature, and leave out anharmonicity and thermal expansion.", "An instability between the calculated wavevectors could be missed, as could a weak one to a uniform strain.", "The Debye temperature is that of a Debye spectrum with the same mean frequency, and can lie far from the usual one, which rests on the sound waves.", "Wavevectors q are in the reciprocal axes of the conventional cell. After ≡ comes the shortest equivalent one."], "caution": "The crystal's structure or ground state is in some doubt; see the notes after the results.", "structure": {"cell": {"a": 7.085, "b": 12.295, "c": 7.073, "beta": 109.27}, "sites": [["In", "4a", 0, 0.086, 0], ["Ga", "4a", 0.0003, 0.417, -0.0001], ["Ga", "4a", 0.4992, 0.246, -0.0006], ["As", "4a", 0.364, 0.4071, 0.1102], ["As", "4a", 0.3675, 0.2399, 0.6302], ["As", "4a", 0.3918, 0.0817, 0.1321]], "relaxed_in": "r²SCAN+rVV10", "starting_structure": "a calculated one from the Alexandria database"}, "values": {"has_imaginary_modes": false, "highest_frequency_cm-1": 279, "optical_frequencies_at_gamma_cm-1": [53, 53, 66, 71, 78, 83, 94, 97, 104, 106, 170, 174, 177, 180, 189, 201, 202, 208, 211, 223, 226, 232, 234, 240, 242, 248, 249, 250, 255, 258, 258, 265, 265], "highest_longitudinal_frequency_at_gamma_cm-1": 279, "frequencies_at_zone_boundary_cm-1": {"q = (0, 0, 1/2)": [45, 45, 46, 46, 68, 68, 81, 81, 97, 97, 102, 102, 121, 121, 170, 170, 182, 182, 200, 200, 208, 208, 226, 226, 239, 239, 246, 246, 247, 247, 257, 257, 261, 261, 264, 264], "q = (1, 0, 0) ≡ (0, 1, 0)": [49, 51, 53, 55, 64, 67, 70, 73, 79, 84, 100, 101, 112, 117, 169, 175, 190, 205, 205, 211, 214, 220, 223, 225, 232, 234, 240, 245, 248, 250, 252, 255, 258, 258, 266, 268], "q = (1/2, 1/2, 1/2)": [52, 53, 55, 63, 64, 66, 71, 77, 78, 80, 87, 92, 130, 133, 153, 156, 191, 208, 214, 215, 220, 222, 225, 225, 231, 242, 243, 243, 247, 249, 250, 253, 255, 259, 263, 267], "q = (1/2, 1/2, 0)": [52, 58, 62, 64, 69, 71, 75, 85, 86, 93, 97, 102, 117, 123, 162, 168, 169, 171, 208, 212, 215, 218, 221, 230, 232, 237, 243, 246, 249, 253, 254, 255, 257, 259, 263, 268], "q = (1, 0, 1/2) ≡ (0, 1, 1/2)": [59, 59, 66, 66, 73, 73, 77, 77, 84, 84, 95, 95, 139, 139, 147, 147, 169, 169, 212, 212, 222, 222, 228, 228, 239, 239, 243, 243, 251, 251, 254, 254, 257, 257, 263, 263]}, "dispersion_cm-1": {"(ζ, 0, 0)": {"ζ = 0": [0, 0, 0, 53, 53, 66, 71, 78, 83, 94, 97, 104, 106, 170, 174, 177, 180, 189, 201, 202, 208, 212, 223, 226, 231, 234, 242, 243, 248, 250, 252, 258, 258, 260, 265, 277], "ζ = 1/2*": [45, 48, 64, 67, 67, 73, 78, 80, 81, 95, 100, 104, 117, 141, 146, 167, 175, 176, 202, 206, 218, 219, 224, 229, 233, 238, 244, 247, 251, 252, 255, 255, 258, 258, 262, 265], "ζ = 1": [49, 51, 53, 55, 64, 67, 70, 73, 79, 84, 100, 101, 112, 117, 169, 175, 190, 205, 205, 211, 214, 220, 223, 225, 232, 234, 240, 245, 248, 250, 252, 255, 258, 258, 266, 268]}, "(0, ζ, 0)": {"ζ = 0": [0, 0, 0, 53, 53, 66, 71, 78, 83, 94, 97, 104, 106, 170, 174, 177, 180, 189, 201, 202, 208, 211, 224, 226, 232, 236, 240, 243, 248, 249, 253, 255, 258, 261, 265, 278], "ζ = 1/2*": [28, 41, 59, 60, 62, 68, 71, 72, 77, 84, 89, 94, 103, 152, 176, 178, 189, 193, 201, 207, 210, 218, 223, 227, 232, 235, 241, 244, 247, 249, 253, 253, 257, 263, 263, 273], "ζ = 1": [49, 51, 53, 55, 64, 67, 70, 73, 79, 84, 100, 101, 112, 117, 169, 175, 190, 205, 205, 211, 214, 220, 223, 225, 232, 234, 240, 245, 248, 250, 252, 255, 258, 258, 266, 268]}, "(0, 0, ζ)": {"ζ = 0": [0, 0, 0, 53, 53, 66, 71, 78, 83, 94, 97, 104, 106, 170, 174, 177, 180, 189, 201, 202, 208, 211, 223, 228, 231, 234, 241, 243, 248, 250, 250, 258, 258, 264, 265, 275], "ζ = 1/4*": [27, 28, 52, 53, 61, 69, 72, 79, 81, 98, 98, 101, 102, 164, 172, 176, 179, 180, 199, 200, 207, 211, 226, 227, 235, 241, 243, 244, 248, 249, 250, 257, 257, 264, 264, 272], "ζ = 1/2": [45, 45, 46, 46, 68, 68, 81, 81, 97, 97, 102, 102, 121, 121, 170, 170, 182, 182, 200, 200, 208, 208, 226, 226, 239, 239, 246, 246, 247, 247, 257, 257, 261, 261, 264, 264]}}, "density_of_states": {"bin_width_cm-1": 20, "percent_of_modes": [0, 1, 7, 15, 11, 2, 2, 3, 7, 4, 8, 13, 22, 6]}, "mean_frequency_cm-1": 170, "mean_frequency_by_element_cm-1": {"In": 126, "Ga": 173, "As": 183}, "debye_temperature_of_the_mean_frequency_K": 327, "widest_gap_cm-1": 0, "zero_point_energy_meV_per_atom": 31.7, "vibrational_free_energy_meV_per_atom": {"50 K": 31, "100 K": 27, "200 K": 7, "298 K": -24, "600 K": -160, "1000 K": -400}, "vibrational_entropy_J_per_K_mol_atoms": {"50 K": 4.3, "100 K": 12.1, "200 K": 25.2, "298 K": 34.2, "600 K": 51.0, "1000 K": 63.7}, "isochoric_heat_capacity_J_per_K_mol_atoms": {"50 K": 7.5, "100 K": 15.4, "200 K": 21.6, "298 K": 23.3, "600 K": 24.5, "1000 K": 24.8}, "isochoric_specific_heat_at_298_K_J_per_g_K": 0.292, "mean_on_site_force_constant_N_per_m": {"In": 142, "Ga": 148, "As": 172}, "rms_displacement_along_one_axis_at_298_K_Å": {"In": 0.102, "Ga": 0.096, "As": 0.09}, "rms_displacement_along_one_axis_at_0_K_Å": {"In": 0.04, "Ga": 0.043, "As": 0.041}, "rms_displacement_by_axis_at_298_K_Å": {"In": {"a": 0.101, "b": 0.101, "c": 0.103}, "Ga": {"a": 0.096, "b": 0.095, "c": 0.095}, "As": {"a": 0.09, "b": 0.089, "c": 0.09}}}, "ground_state": {"method": "r²SCAN+rVV10", "program": "dft", "energy_above_hull_meV_per_atom": 11, "magnetic_order": "none"}, "notes_on_the_results": {"notes": ["For the interpolation, each force constant, apart from the dipoles' part, which is summed by Ewald's method, is shared among its pair's periodic images, with weights that fall as the seventh power of their distance, and the shares are then adjusted to meet Born and Huang's conditions of rotational invariance and zero stress. That leaves the modes at the superlattice's own wavevectors as they were calculated.", "The zone's boundary is listed only where a wave doubles the cell. The softest mode there has 43% of its kinetic energy on As, 32% on In and 25% on Ga. In moves furthest.", "The spectrum has no gap wider than 6 cm⁻¹.", "The dispersion's lines are in the reciprocal axes of the conventional cell, and run from Γ up to the wave that doubles the primitive cell. A point with * is interpolated, which is least sure for the lowest branches, and can make a real mode imaginary, or an imaginary one real. At ζ = 0 the longitudinal modes have their shift for that direction.", "The remaining notes are on the crystal's structure and ground state.", "At its size, the gap in r²SCAN+rVV10 is typically 20 to 40% too narrow, by our tests, and can be under half the real one."]}, "run_times": {"this_property": ["r²SCAN+rVV10 single point, 163 runs: from 15 s (12 atoms, 192 k-points) to 80 s (24 atoms, 96 k-points) on 16 vCPUs, summing to 2.2 h.", "r²SCAN DFPT permittivity and Born charges with their ground state (12 atoms, 135 k-points, further k-points of its own for the field's response): 2.9 min on 16 vCPUs (AMD EPYC).", "phonopy, phonon spectrum and thermal properties from given force constants (12 atoms): 4 s on 4 vCPUs (AMD EPYC).", "phonopy, phonon spectrum and thermal properties from given force constants (12 atoms): 27 s on 1 vCPU (Intel Xeon).", "phonopy, phonon density of states from given force constants (12 atoms): 10 s on 1 vCPU (Intel Xeon).", "phonopy, phonon dispersion from given force constants (12 atoms): 1 s on 1 vCPU (Intel Xeon).", "Together these used 37 vCPU-hours."]}}